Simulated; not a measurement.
{"property": "binding energies and charge levels of a defect pair", "host": "zinc-blende InP", "formula": "InP", "space_group": "F-43m", "defect": "O on a site of P next to S on a site of P", "symbol": "O_P–S_P", "method": "The defects' values and the gaps are calculated by DFT, and not measured. The main ones are the hybrid HSE06's, with r²SCAN's beside them where those were obtained. The program is the DFT code, a plane-wave PAW code, at 420 eV, with one mean-value k-point in each supercell. In every functional the cell is held at r²SCAN's lattice, and the host's sites and the distances between them are r²SCAN's. At each charge r²SCAN relaxed many starts in the small cell (sites, bonds made or broken, spins and random moves), and the best of those in the main cell. HSE06 then relaxed the best few at the charges that might be stable, with further starts where a carrier might settle on one atom. In the main cell the lowest states' energies add r²SCAN's change from that k-point to a 2×2×2 mesh. Charged cells have Kumagai and Oba's correction (Phys. Rev. B 89, 195205), by our own code, with the static permittivity. Band edges are the perfect crystal's in the same functional, a hybrid's from a coarse mesh plus r²SCAN's change to a fine one, and they aren't shifted to the measured gap. As a check of the size, r²SCAN's lowest structures were relaxed again in the large cell. There is no spin–orbit coupling, dispersion term or vibrational energy. Each run's spin is collinear and fixed. Open shells with no net spin were tried only on dangling bonds in a covalent crystal, or where some moments had turned over by themselves. Holes on separate anions were mostly tried only with parallel spins, so their net spin is undecided.", "known_error": "Against 60 measured levels of pairs, most of them in Si and none a deep one in an oxide, this method's HSE06 missed by 0.09 eV on average and by at most 0.42, so close levels or spins may be in the wrong order, and 14 of the 60 came out metastable or at or beyond a band's edge. Against 18 measured binding energies HSE06 missed by 0.21 eV on average and by at most 0.74, nearly always binding too strongly. Other functionals' values weren't checked against measurements. Levels in wide-gap oxides and nitrides are probably less sure, since they move with the share of exact exchange. The large cell moved about 95% of r²SCAN's levels and bindings by 0.09 eV or less, though it tends to move a layered host's further. Searching 61 defects again, with three times the random moves, found a lower state in HSE06 for 5 of them, by 0.2 to 0.5 eV, and at 7 of 183 stable charges.", "definitions": "The two parts are nearest neighbours of their kinds of site, and an interstitial lies beside its partner or on an atom beside it. A binding energy is the separate parts' energy less the pair's, so it's positive where they attract. At a fixed charge the parts share it in the cheapest way that their counted states allow, which may leave a hole (h⁺) or an electron (e⁻) to the crystal. At a given Fermi level each has its own stable charge, and electrons come and go at that level. A neutral defect is the lowest of its neutral state and its charged ones with their carriers given to the crystal, at the band's edge or self-trapped. Each charge has the lowest sites, shape and spin that were found for it, so a level may join states on unlike sites. Levels are thermodynamic. Stable charges, structures and unlabelled values are HSE06's. A level at or just beyond an edge is of a localised state, and may lie inside the real gap, above all where HSE06's is too narrow. Another functional's values are for the same charges, from its own valence band, and may lie outside its own gap. They're left out where no such state was obtained in it, or its lowest isn't counted. A state isn't counted if a carrier has over 30% of its weight spread on the far half of the atoms, so shallow, hydrogen-like levels are missing, and such a donor or acceptor shows as charged across the gap. Nor is one in which the host breaks down at an extreme charge, by joining its anions with more holes than the parts bring or by further atoms leaving their sites, though most that have a milder charge's shape do count, as do most pairs with v_O at +2. Such states weren't searched in full. A state's energy is its cell's less the perfect cell's, with its electrons exchanged at the valence band's top and no reservoir for its atoms. Its nearest atoms are in Å from its middle. An atom's moment is the spin in its share of the cell, which can be a neighbour's dangling bond's. A small v is a vacancy.", "notes_with_values_in_HSE06_unless_they_name_another_method": ["Some of these results are doubtful; see the notes after them."], "band_gap_eV": {"HSE06": 1.35, "r2SCAN": 1.03}, "binding_energies": {"at_fixed_charge": [{"reaction": "O_P(+1) + S_P(+1) → O_P–S_P(+2)", "binding_eV": {"HSE06": -0.16, "r2SCAN": -0.25, "r2SCAN_in_the_large_cell": -0.25}}, {"reaction": "O_P(0) + S_P(+1) + e⁻ → O_P–S_P(0)", "binding_eV": {"HSE06": 0.52}}], "by_fermi_level_in_HSE06": [{"fermi_level": "the valence band's top", "reaction": "O_P(+1) + S_P(+1) → O_P–S_P(+2)", "binding_eV": {"HSE06": -0.16}}, {"fermi_level": "mid-gap", "reaction": "O_P(+1) + S_P(+1) → O_P–S_P(+2)", "binding_eV": {"HSE06": -0.16}}, {"fermi_level": "the conduction band's bottom", "reaction": "O_P(0) + S_P(+1) + e⁻ → O_P–S_P(0)", "binding_eV": {"HSE06": 0.52}}], "between_neutral_defects_in_HSE06": {"binding_eV": {"HSE06": 0.52}, "with_their_carriers_in_the_crystal": ["S_P(+1)"]}, "further_apart_in_r2SCAN": {"charge": 2, "about": "Some pairings beyond nearest neighbours, on the nearest pair's kinds of site, each relaxed once at its spin, with no search. A negative energy means that it's bound more strongly.", "pairings": [{"sites_apart_Å": 5.91, "energy_above_the_nearest_pair_eV": {"r2SCAN": -0.09}}]}}, "stable_charges_in_HSE06": [2, 0], "charge_transition_levels": [{"transition": "(+2/0)", "above_valence_band_eV": {"HSE06": 0.9, "r2SCAN": 0.64, "r2SCAN_in_the_large_cell": 0.64}, "below_conduction_band_in_HSE06_eV": 0.45}], "levels_of_metastable_charges_between": [{"transition": "(+2/+1)", "above_valence_band_eV": {"HSE06": 0.96, "r2SCAN": 0.6}, "below_conduction_band_in_HSE06_eV": 0.39}, {"transition": "(+1/0)", "above_valence_band_eV": {"HSE06": 0.85, "r2SCAN": 0.67}, "below_conduction_band_in_HSE06_eV": 0.51}], "parts_alone": {"O_P": {"stable_charges_in_HSE06": [1, 0], "charge_transition_levels": [{"transition": "(+1/0)", "above_valence_band_eV": {"HSE06": 1.14, "r2SCAN": 0.87, "r2SCAN_in_the_large_cell": 0.86}, "below_conduction_band_in_HSE06_eV": 0.21}], "levels_at_or_just_beyond_an_edge_in_HSE06": [{"transition": "(0/-1)", "above_valence_band_eV": {"HSE06": 1.43, "r2SCAN": 1.14, "r2SCAN_in_the_large_cell": 1.12}, "below_conduction_band_in_HSE06_eV": -0.08}]}, "S_P": {"stable_charges_in_HSE06": [1], "charge_transition_levels": []}}, "states": [{"method": "HSE06, with r²SCAN's change to the finer mesh in its energy", "charge": 2, "stable_for_fermi_levels_eV": [0.0, 0.9], "net_spin_μB": 0, "structure": "One O lies 0.47 Å from a 4-fold site of P, with 3 In at 2.16 to 2.23 Å. One S lies on a 4-fold site of P, with 4 In at 2.64 to 2.68 Å. Those two atoms are 3.77 Å apart.", "energy_eV": {"HSE06": 42.483}, "of_which_Kumagai_Oba_correction_eV": 0.282, "nearest_atoms": ["O -0.11 1.33 -1.33", "S 0.11 -1.33 1.33", "In 1.45 0.28 -0.28", "In -1.25 0.22 -2.89", "In -1.25 2.89 -0.22", "In -1.41 0.17 2.90", "In -1.41 -2.90 -0.17", "In 1.66 -2.87 2.87", "In 1.88 3.36 -3.36"], "next_state_found": {"method": "HSE06, with r²SCAN's change to the finer mesh in its energy", "higher_by_eV": {"HSE06": 0.09}, "net_spin_μB": 0, "structure": "One S lies on a 4-fold site of P, with 4 In at 2.64 to 2.72 Å. One O lies on a 4-fold site of P, with 4 In at 2.25 to 2.47 Å. Those two atoms are 4.04 Å apart."}}, {"method": "HSE06, with r²SCAN's change to the finer mesh in its energy", "charge": 1, "stable_for_fermi_levels_eV": null, "net_spin_μB": 1, "structure": "One S lies on a 4-fold site of P, with 4 In at 2.63 to 2.72 Å. One O lies on a 4-fold site of P, with 4 In at 2.31 to 2.32 Å. Those two atoms are 4.23 Å apart. Its largest moments, in μB, are 0.15 on In and 0.10 on O.", "energy_eV": {"HSE06": 43.445}, "of_which_Kumagai_Oba_correction_eV": 0.064}, {"method": "HSE06, with r²SCAN's change to the finer mesh in its energy", "charge": 0, "stable_for_fermi_levels_eV": [0.9, 1.35], "net_spin_μB": 0, "structure": "One In lies between the sites, with 1 O at 2.19 Å, 2 P at 2.65 Å and 1 In at 2.86 Å. One O lies 0.86 Å from a 4-fold site of P, with 3 In at 2.12 to 2.19 Å. One S lies on a 4-fold site of P, with 3 In at 2.56 to 2.57 Å. A 4-fold site of In is empty, 1.17 Å from the In, 2.67 Å from the O and 2.58 Å from the S.", "energy_eV": {"HSE06": 44.291}, "of_which_Kumagai_Oba_correction_eV": 0, "nearest_atoms": ["In -0.71 -0.71 -0.91", "O -0.99 -0.99 1.24", "S 1.59 1.59 0.59", "In 0.05 -2.63 2.09", "In -2.64 0.05 2.09", "P -1.36 1.45 -2.29", "P 1.45 -1.36 -2.29", "In 3.10 0.15 2.06", "In 0.15 3.10 2.06", "In 3.08 3.08 -0.88", "In -2.73 -2.73 -1.12", "P -1.30 1.63 3.56", "P 1.63 -1.30 3.56"], "next_state_found": {"method": "HSE06, with r²SCAN's change to the finer mesh in its energy", "higher_by_eV": {"HSE06": 0.1}, "net_spin_μB": 0, "structure": "One S lies on a 4-fold site of P, with 4 In at 2.58 to 2.79 Å. One O lies 0.78 Å from a 4-fold site of P, with 3 In at 2.14 to 2.20 Å. Those two atoms are 5.05 Å apart. Of the host's other atoms, these have drawn together: In–In from 4.18 to 3.32 Å."}}], "search": {"charges_tried": [-2, -1, 0, 1, 2, 3, 4], "r2SCAN_relaxations_in_the_small_cell": 340, "r2SCAN_relaxations_in_the_main_cell": 43, "HSE06_relaxations": 10}, "host_crystal": {"lattice": "relaxed in r²SCAN", "primitive_cell_Å": ["2.9536 -2.9536 0.0000", "-2.9536 0.0000 -2.9536", "2.9536 2.9536 0.0000"], "atoms_Å": ["In 0.0000 0.0000 0.0000", "P 1.4768 -1.4768 -1.4768"], "static_permittivity_in_r2SCAN_xx_yy_zz": [12.7, 12.7, 12.7], "supercells": {"small": {"atoms": 64, "nearest_image_Å": 11.8}, "main": {"atoms": 216, "nearest_image_Å": 17.7, "matrix": [[-3, -6, -3], [-3, 0, 3], [-3, 0, -3]], "k_point": [0.23, -0.23, -0.25]}, "large": {"atoms": 512, "nearest_image_Å": 23.6}}}, "notes_on_the_results": {"notes_with_values_in_HSE06_unless_they_name_another_method": ["O_P–S_P(0) has more of the host's atoms off their sites than at +2, so its further carriers may be held by the rearranged host as much as by the defect."]}, "run_times": ["search of many r²SCAN relaxations, four at a time, in the small cell, 11 runs (64 atoms): 807 to 2,387 s each on 16 vCPUs (AMD EPYC).", "r²SCAN relaxation, in the main cell, 45 runs: 4 to 15 s each on one H100.", "HSE06 band edges, in the primitive cell (2 atoms): 10 s on 32 vCPUs (AMD EPYC).", "r²SCAN band edges, in the primitive cell, 2 runs (2 atoms): 5 to 24 s each on 32 vCPUs (AMD EPYC).", "HSE06 relaxation, in the main cell, 11 runs: 12 to 51 s each on one H100.", "r²SCAN single point, in the main cell on 2×2×2 k-points, 18 runs: 8 to 15 s each on one H100.", "r²SCAN single point, in the main cell, 5 runs: 4 to 6 s each on one H100.", "r²SCAN relaxation, in the large cell, 3 runs: 12 to 21 s each on one H100."]}